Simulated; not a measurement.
{"material": "amorphous Hf₅₄Ta₂₈La₁₈ oxide", "family": "amorphous high-κ oxides", "design": {"base": "Hf", "second": "La", "second_percent": 18, "third": "Ta", "third_percent": 28, "fourth": null, "fourth_percent": 0, "nitrogen": 0}, "nominal_atomic_percent": {"Hf": 17.7, "La": 5.9, "O": 67.21, "Ta": 9.18}, "method": "One cell of this glass, which learned potentials quenched from the melt and DFT then relaxed. One cell's values scatter about the glass's. Springs kept the hot anions from pairing. So fast a quench leaves more disorder than a real glass has, and the composition may really crystallise or unmix. VASP then calculated the cells in r²SCAN+rVV10 at one k-point, without spin. A cell counts as relaxed if no force is over 0.15 eV/Å. A learned potential proposes how the ions follow a strain or a field, and directions in which it slides are pinned. That can leave one cell's modulus a fifth too high. The moduli are Voigt's averages, an upper bound. Neighbours are counted within 1.32 times the cation's usual distance to its three nearest anions, and their means are over the cations. The mean bond length averages each kind of bond's median. The formation energy is from the elements' crystals and molecules, whose runs had their own cutoff and k-meshes, with no correction. The electrons' responses are plain r²SCAN's. The spectrum is of independent electrons on a finer mesh, with the empty bands raised by HSE06's shift. Tauc's line is fitted where α is 30,000 to 200,000 per cm, and no gap is given where it ends well below the cells' lowest transitions. The index is at 633 nm, from ε∞ in a finite field, with that spectrum's dispersion.", "check_against_measurements": {"summary": "Against measurements on dense films and bulk glasses of oxides and oxynitrides, this method's mean error, and its root-mean-square error in a change, were: density 1% low and 5% (45 cases); Young's modulus 18% low and 21% (29 cases); index 1% high and 3% (34 cases); dielectric constant κ 3% low and 37% (76 cases); Tauc gap 13% low and 23% (31 cases, and 1 with no value). Over amorphous materials of all sorts, they were 1% high and 2% for 50 bond lengths, and 1% high and 13% for 53 coordination numbers. No formation energy or thermal conductivity was compared.", "properties": {"density": {"bar": "met", "least_change_taken_as_resolved": "12%"}, "Young's modulus": {"bar": "missed, with an error in a change of 21% (23% among films), against a bar of 11% and 64% for predicting no change", "least_change_taken_as_resolved": "26%"}, "refractive index": {"bar": "missed, with an error in a change of 4.1% among films, against a bar of 3.5% and 19% for predicting no change", "least_change_taken_as_resolved": "7%"}, "dielectric constant κ": {"bar": "missed, with an error in a change of 37% (45% among films), against a bar of 15% and 90% for predicting no change", "least_change_taken_as_resolved": "57%"}, "Tauc gap": {"bar": "missed, with an error in a change of 23%, against a bar of 9% and 39% for predicting no change", "least_change_taken_as_resolved": "26%"}, "mean bond length": {"bar": "missed, with an error in a change of 2.7% among films, against a bar of 2% and 22% for predicting no change", "least_change_taken_as_resolved": "4%"}, "mean coordination number": {"bar": "missed, with an error in a change of 13% (15% among films), against a bar of 10% and 69% for predicting no change", "least_change_taken_as_resolved": "17%"}}}, "atoms_in_the_cell": {"Hf": 18, "La": 6, "O": 70, "Ta": 10}, "density_g_per_cm3": 8.028, "youngs_modulus_gpa": 101.778, "mean_coordination": 6.382, "mean_bond_length_angstrom": 2.17, "formation_energy_ev_per_atom": -3.51, "static_dielectric_constant": 17.622, "refractive_index": 2.035, "tauc_gap_ev": 5.209, "bulk_modulus_gpa": 88.586, "shear_modulus_gpa": 38.891, "electronic_dielectric_constant": 4.011, "hse06_gap_between_levels_at_gamma_ev": 5.157, "failures": [], "structure_from_the_learned_potential": {"cubic_cell_side_angstrom": 11.364, "positions_angstrom": {"Hf": [[8.554, 4.101, 10.891], [5.032, 11.095, 8.087], [7.19, 1.784, 2.549], [5.395, 5.018, 3.658], [8.157, 0.097, 5.304], [6.154, 2.248, 6.382], [3.908, 2.502, 8.919], [4.714, 3.397, 0.933], [3.586, 8.091, 7.557], [5.174, 10.026, 4.973], [4.057, 0.174, 2.44], [0.244, 1.469, 4.161], [6.807, 1.288, 10.665], [0.399, 3.761, 8.545], [10.39, 0.972, 0.315], [2.729, 1.08, 11.228], [8.909, 3.049, 7.818], [10.838, 5.12, 5.329]], "La": [[0.866, 9.824, 2.382], [9.735, 7.363, 11.14], [0.721, 0.206, 8.32], [8.6, 7.764, 4.891], [3.06, 4.407, 6.18], [6.289, 7.362, 9.644]], "O": [[10.374, 10.189, 0.773], [9.806, 5.672, 3.62], [3.842, 4.886, 2.132], [2.098, 0.26, 3.672], [4.826, 1.841, 10.747], [10.704, 2.131, 7.908], [4.538, 0.655, 4.385], [0.302, 7.417, 1.549], [4.602, 9.765, 3.115], [1.312, 6.006, 3.99], [3.086, 3.422, 10.755], [3.324, 1.993, 1.57], [3.926, 4.444, 8.487], [6.878, 3.092, 0.483], [2.763, 10.825, 0.976], [2.106, 6.979, 6.467], [11.169, 0.875, 2.249], [8.306, 0.601, 0.699], [7.021, 1.752, 4.599], [10.012, 2.924, 0.538], [10.645, 9.572, 7.896], [1.447, 8.852, 4.37], [3.041, 7.462, 2.574], [9.385, 4.367, 6.348], [0.825, 1.052, 10.735], [9.798, 9.293, 3.273], [3.354, 0.385, 9.282], [8.082, 1.546, 6.854], [5.154, 9.129, 8.304], [10.016, 0.645, 4.904], [6.085, 0.043, 6.383], [9.893, 4.257, 9.307], [5.448, 3.997, 5.51], [7.793, 6.883, 7.105], [2.572, 6.325, 0.374], [5.752, 0.736, 1.482], [4.012, 2.061, 6.757], [1.119, 0.516, 6.031], [0.596, 4.518, 1.708], [7.878, 5.904, 10.342], [5.757, 1.675, 8.481], [11.11, 7.19, 9.104], [8.04, 8.653, 1.126], [5.072, 8.08, 0.117], [9.872, 0.061, 9.693], [2.177, 2.599, 4.886], [1.319, 5.145, 9.671], [1.919, 2.459, 8.455], [6.938, 5.992, 4.743], [3.65, 10.719, 6.564], [5.911, 6.521, 2.375], [5.094, 6.449, 7.226], [6.971, 10.97, 9.396], [1.853, 9.019, 8.043], [8.668, 3.097, 2.756], [8.467, 10.2, 6.922], [11.068, 3.429, 4.035], [3.887, 5.876, 4.616], [4.115, 8.369, 5.518], [0.775, 4.573, 6.801], [6.972, 3.93, 7.515], [7.929, 11.308, 3.16], [8.455, 8.624, 9.561], [7.088, 9.523, 4.823], [9.374, 5.356, 0.999], [10.693, 7.1, 6.099], [5.694, 3.231, 2.764], [4.901, 5.359, 11.201], [8.102, 2.433, 9.688], [3.571, 6.987, 9.231]], "Ta": [[6.609, 5.603, 6.585], [2.608, 7.455, 4.61], [10.081, 4.219, 2.371], [2.877, 0.93, 5.446], [8.813, 10.086, 1.903], [3.099, 5.349, 10.064], [1.492, 6.107, 2.005], [0.238, 8.009, 7.599], [4.471, 6.798, 1.252], [8.707, 10.263, 8.755]]}}, "structure_relaxed_by_dft": {"cubic_cell_side_angstrom": 11.3, "positions_angstrom": {"Hf": [[8.486, 4.075, 10.861], [5.027, 11.037, 8.043], [7.108, 1.802, 2.542], [5.361, 5.023, 3.655], [8.114, 0.1, 5.256], [6.131, 2.241, 6.358], [3.89, 2.515, 8.877], [4.649, 3.406, 0.918], [3.579, 8.069, 7.504], [5.157, 9.952, 4.92], [4.012, 0.146, 2.405], [0.272, 1.435, 4.121], [6.745, 1.255, 10.615], [0.402, 3.743, 8.536], [10.334, 0.955, 0.301], [2.705, 1.062, 11.149], [8.854, 3.023, 7.805], [10.746, 5.069, 5.321]], "La": [[0.851, 9.646, 2.344], [9.734, 7.318, 11.105], [0.737, 0.186, 8.258], [8.585, 7.751, 4.897], [3.023, 4.381, 6.15], [6.29, 7.346, 9.575]], "O": [[10.319, 10.08, 0.744], [9.75, 5.653, 3.61], [3.672, 4.916, 2.137], [2.109, 0.222, 3.632], [4.773, 1.85, 10.704], [10.652, 2.127, 7.85], [4.536, 0.642, 4.327], [0.375, 7.252, 1.576], [4.6, 9.678, 3.059], [1.322, 5.906, 4.004], [3.06, 3.437, 10.688], [3.287, 1.98, 1.562], [3.917, 4.452, 8.437], [6.803, 3.078, 0.488], [2.714, 10.736, 0.95], [2.08, 6.943, 6.48], [11.102, 0.826, 2.219], [8.261, 0.56, 0.673], [6.985, 1.772, 4.577], [9.931, 2.889, 0.573], [10.587, 9.525, 7.816], [1.342, 8.792, 4.419], [3.003, 7.494, 2.605], [9.238, 4.365, 6.308], [0.808, 1.114, 10.637], [9.734, 9.238, 3.251], [3.339, 0.375, 9.227], [8.048, 1.508, 6.837], [5.18, 9.076, 8.2], [9.972, 0.64, 4.87], [6.056, 0.044, 6.327], [9.836, 4.226, 9.283], [5.439, 3.987, 5.48], [7.765, 6.851, 7.128], [2.584, 6.38, 0.359], [5.714, 0.728, 1.445], [4.007, 2.047, 6.716], [1.123, 0.492, 5.97], [0.621, 4.377, 1.7], [7.833, 5.873, 10.305], [5.731, 1.657, 8.464], [11.063, 7.153, 9.05], [7.971, 8.584, 1.104], [5.05, 8.145, 0.116], [9.834, 0.055, 9.619], [2.159, 2.583, 4.843], [1.311, 5.146, 9.637], [1.927, 2.458, 8.37], [6.896, 6.003, 4.72], [3.628, 10.656, 6.522], [5.883, 6.453, 2.312], [5.083, 6.425, 7.182], [6.936, 10.895, 9.321], [1.856, 9.009, 8.013], [8.554, 3.136, 2.745], [8.41, 10.074, 6.818], [10.98, 3.387, 4.029], [3.86, 5.856, 4.612], [4.075, 8.325, 5.459], [0.748, 4.555, 6.786], [6.91, 3.883, 7.525], [7.885, 11.278, 3.127], [8.447, 8.578, 9.503], [7.054, 9.472, 4.735], [9.357, 5.336, 0.99], [10.632, 7.046, 6.056], [5.591, 3.241, 2.748], [4.862, 5.366, 11.167], [8.056, 2.404, 9.66], [3.596, 7.01, 9.196]], "Ta": [[6.601, 5.558, 6.562], [2.554, 7.419, 4.589], [10.028, 4.187, 2.376], [2.886, 0.91, 5.402], [8.737, 10.031, 1.866], [3.097, 5.375, 10.009], [1.594, 5.907, 2.025], [0.272, 7.958, 7.539], [4.429, 6.874, 1.243], [8.68, 10.196, 8.658]]}}, "run_times": ["melt and quench on the learned potential PET-MAD-S 1.6 (with VASP's single points, to correct its pressure), 6 runs (97 to 104 atoms): 7,026 to 10,191 s each on 4 vCPUs (AMD EPYC, Intel Xeon).", "r²SCAN+rVV10 relaxation in VASP, 6 runs (97 to 104 atoms): 669 to 2,925 s each on 16 vCPUs (AMD EPYC, Intel Xeon).", "r²SCAN response to a field in VASP, 4 runs (97 to 104 atoms): 3,132 to 4,641 s each on 16 vCPUs (AMD EPYC).", "r²SCAN+rVV10 force constants in VASP, 4 runs (97 to 104 atoms): 1,076 to 1,495 s each on 16 vCPUs (AMD EPYC, Intel Xeon).", "r²SCAN+rVV10 elastic constants in VASP, 6 runs (97 to 104 atoms): 1,672 to 3,074 s each on 16 vCPUs (AMD EPYC).", "HSE06 levels in VASP, 4 runs (97 to 104 atoms): 439 to 630 s each on 16 vCPUs (AMD EPYC, Intel Xeon).", "r²SCAN optical spectrum in VASP, 4 runs (97 to 104 atoms): 1,072 to 1,415 s each on 16 vCPUs (AMD EPYC)."]}